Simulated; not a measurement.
{"formula": "Cs2FeI4", "space_group": "P2_1/m", "property": "relaxed structure and formation energy", "method": {"name": "r²SCAN+U+rVV10 (U = 2.5 eV on Fe)", "program": "our DFT code", "known_error": "On oxides and halides with a U in our tests, it missed measured formation enthalpies by 0.03 eV per atom and volumes by 2% on average. Its competing phases and elements may have used any of our builds. Put on one zero, their energies agreed within 0.13 meV per atom in nine of ten, but about one magnetic run in fifty ended in another state."}, "notes": ["A learned potential took the relaxation's first steps, and DFT finished it. No distortion of lower symmetry was looked for, except any that an order of spins or orbitals brings, so the crystal may be unstable against one.", "The values with spin–orbit coupling rest on a further run, with no atom moved and the spins started along c. All the others leave it out. In our tests on six compounds, our DFT code and VASP differed by 0.01 eV per atom on average in the coupling's effect on the formation energy.", "The hull is built from a list of measured and predicted phases of these elements, in the same method. Most of those were relaxed by a learned potential and then loosely by DFT, which in a few left the potential's cell as it was.", "The energies of the metals with a U, and of O₂, F₂ and Cl₂, each have a shift that is fitted to measured formation enthalpies.", "A label such as Cs1 counts that element's sites, in the structure's order.", "The formation energy is relative to bcc Cs, Fe's fitted energy and solid I₂.", "Its gap is called direct or indirect in the zone of the magnetic cell, which is twice as large as the crystal's primitive cell and folds its bands.", "In our tests on five chlorides and bromides, the gap in r²SCAN with a U was up to 1.5 eV too narrow.", "r²SCAN+U+rVV10 can choose the wrong magnetic order, or give one to a crystal that really has none."], "caution": "Some of these results are doubtful; see the notes after them.", "values": {"formation_energy_eV_per_atom": -1.235, "energy_above_hull_meV_per_atom": 0, "band_gap_eV": 2.71, "gap_is_direct": false, "least_direct_gap_eV": 2.73, "density_g_per_cm3": 4.32, "volume_Å3_per_atom": 45.55, "magnetic_order": "antiferromagnetic", "kind_of_order_is_decided_in_this_method": true, "net_moment_μB_per_formula_unit": 0.0, "formation_energy_with_spin_orbit_eV_per_atom": -1.22, "band_gap_with_spin_orbit_eV": 2.63, "dimensions_of_bonding": 3, "is_polar": false, "nearest_neighbours_Å": {"Fe–I": 2.64, "Cs–I": 3.76}, "neighbours": {"Cs1": "8 I at 3.86 to 4.11 Å", "Cs2": "9 I at 3.76 to 4.21 Å and 1 Fe at 4.11 Å", "Fe": "4 I (1 at 2.64, 2 at 2.65 and 1 at 2.69 Å) [FeI₄ tetrahedron, angles 104 to 112°]", "I1": "1 Fe at 2.69 Å and 5 Cs at 3.85 to 4.21 Å", "I2": "1 Fe at 2.64 Å and 4 Cs (1 at 3.76, 1 at 3.86 and 2 at 4.11 Å)", "I3": "1 Fe at 2.65 Å and 4 Cs at 3.87 to 3.98 Å"}, "lowest_mixture_of_other_formulas": [{"formula": "Cs3FeI5", "space_group": "I4/mcm", "share_of_atoms": 0.643, "formation_energy_eV_per_atom": -1.363, "structure_is_by_analogy": true}, {"formula": "CsFeI3", "space_group": "P6_3/mmc", "share_of_atoms": 0.357, "formation_energy_eV_per_atom": -1.002, "structure_is_by_analogy": true}], "energy_above_that_mixture_meV_per_atom": -1}, "structure": {"cell": {"a": 7.717, "b": 8.092, "c": 10.861, "beta": 109.92}, "sites": [["Cs", "2e", 0.1751, 0.25, 0.3995], ["Cs", "2e", 0.3074, 0.25, 0.9704], ["Fe", "2e", 0.6785, 0.25, 0.7742], ["I", "2e", 0.8471, 0.25, 0.0357], ["I", "2e", 0.9165, 0.25, 0.648], ["I", "4f", 0.4537, 0.5071, 0.7091]], "relaxed_in": "r²SCAN+U+rVV10 (U = 2.5 eV on Fe)", "before_relaxation": {"source": "a calculated one from the Alexandria database", "space_group": "P2_1/m", "cell": {"a": 8.07, "b": 8.378, "c": 11.055, "beta": 109.29}, "sites": [["Cs", "2e", 0.1968, 0.25, 0.4141], ["Cs", "2e", 0.2952, 0.25, 0.962], ["Fe", "2e", 0.6901, 0.25, 0.7823], ["I", "2e", 0.8456, 0.25, 0.0339], ["I", "2e", 0.9045, 0.25, 0.6471], ["I", "4f", 0.4826, 0.5004, 0.7213]]}}, "notes_on_the_results": {"notes": ["Another structure of this formula, one built by analogy in space group P2_1, lies 1 meV per atom above the crystal, which counts as a tie, and has nearly the same volume.", "Occupations of the d shells' natural orbitals, out of 1 for each spin, with U = 2.5 eV on Fe: Fe, majority 1.00 × 5 and minority 0.99, 0.13, 0.10, 0.07, 0.05.", "The electrons with a U may settle in several states, and this is the lowest that a search found in this cell."]}, "run_times": {"relaxation_and_ground_state": ["The learned potential PET-OMat, first guess at the structure, which DFT may not use (14 atoms): 7 s on 4 vCPUs (AMD EPYC).", "Our DFT code, r²SCAN+U+rVV10 single point, 12 runs (spin-polarised): from 10 s to 27 s (both of those: 14 atoms, 18 k-points) on 16 vCPUs, summing to 3.2 min.", "Our DFT code, r²SCAN+U+rVV10 single point, 7 runs (14 atoms, light settings): from 15 s (12 k-points) to 31 s (18 k-points, spin-polarised) on 4 vCPUs (Intel Xeon), summing to 3.1 min.", "Our DFT code, r²SCAN+U+rVV10 search for the lowest filling of the orbitals (14 atoms, 4 k-points, spin-polarised, light settings): 5.2 min on 4 vCPUs (Intel Xeon).", "Our DFT code, r²SCAN+U+rVV10 search for the lowest filling of the orbitals (28 atoms, 3 k-points, spin-polarised, light settings): 23 s on 16 vCPUs (AMD EPYC).", "Our DFT code, r²SCAN+U+rVV10 relaxation, 4 runs (spin-polarised): from 24 s (14 atoms, 18 k-points, 7 steps) to 70 s (28 atoms, 36 k-points, 2 steps) on 16 vCPUs (Intel Xeon), summing to 3.1 min.", "Our DFT code, r²SCAN+U+rVV10 single point with band energies, 3 runs (28 atoms, spin-polarised): from 69 s (9 k-points, bands at 15 k-points) to 3.3 min (36 k-points, bands at 52 k-points) on 16 vCPUs (Intel Xeon), summing to 6.1 min.", "Our DFT code, r²SCAN+U+rVV10+SOC single point with band energies (28 atoms, 9 k-points, bands at 15 k-points): 4.7 min on 16 vCPUs (Intel Xeon).", "Together these used 5.3 vCPU-hours."]}}